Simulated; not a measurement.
{"formula": "Cs2CrRhS4", "space_group": "C2/c", "property": "electric field gradients and quadrupole couplings", "method": {"name": "r²SCAN+rVV10", "program": "dft", "known_error": "In our tests on 74 crystals, none a known magnet or with a U, 83 quadrupole couplings lay typically 10% from the measured ones, but small ones can be far off, and in four salts with nearly degenerate d orbitals Fe's Mössbauer splittings were mostly 1.6 to 3 times too large."}, "notes": ["The gradients are for atoms at rest. Vzz is the tensor's principal value of largest size. A coupling is the size of eQVzz/h, for the isotope's tabulated quadrupole moment Q (Stone, IAEA, INDC(NDS)-0833, 2021). A site's number counts its element's sites in the structure's order.", "The gradients are those of the magnetic state, whose order, uneven filling of the orbitals or slight distortion can give a site a gradient or an asymmetry that the structure's symmetry forbids. Where it makes a site's atoms differ, the largest is given. An NQR line leaves out the hyperfine field of that order, which would split it.", "The remaining notes are on the crystal's structure and ground state.", "r²SCAN+rVV10 can choose the wrong magnetic order, or give one to a crystal that really has none."], "caution": "Some of these results are doubtful; see the notes after them.", "structure": {"cell": {"a": 13.443, "b": 5.427, "c": 13.664, "beta": 117.81}, "sites": [["Cs", "8f", 0.1614, 0.2315, 0.0791], ["Cr", "4e", 0, 0.4953, 0.25], ["Rh", "4e", 0, 0.9995, 0.25], ["S", "8f", 0.0813, 0.2737, 0.6802], ["S", "8f", 0.1227, 0.2733, 0.3776]], "relaxed_in": "r²SCAN+rVV10", "starting_structure": "a calculated one from the Alexandria database"}, "values": {"sites": {"Cs": {"Vzz_1e21_V_per_m2": 5.37, "asymmetry": 0.43, "isotope": "133Cs", "quadrupole_coupling_size_MHz": 0.445, "highest_NQR_line_MHz": 0.094}, "Cr": {"Vzz_1e21_V_per_m2": 5.51, "asymmetry": 0.69, "isotope": "53Cr", "quadrupole_coupling_size_MHz": 20.0, "highest_NQR_line_MHz": 10.7}, "Rh": {"Vzz_1e21_V_per_m2": 10.8, "asymmetry": 0.72}, "S1": {"Vzz_1e21_V_per_m2": -8.1, "asymmetry": 0.78, "Vzz_axis": "at 90° to its shortest bond (to Cr)", "isotope": "33S", "quadrupole_coupling_size_MHz": 13.6, "highest_NQR_line_MHz": 7.45}, "S2": {"Vzz_1e21_V_per_m2": 2.44, "asymmetry": 0.9, "Vzz_axis": "towards a neighbouring Rh", "isotope": "33S", "quadrupole_coupling_size_MHz": 4.09, "highest_NQR_line_MHz": 2.3}}}, "ground_state": {"method": "r²SCAN+rVV10", "program": "dft", "energy_above_hull_meV_per_atom": 105, "magnetic_order": "antiferromagnetic"}, "notes_on_the_results": {"notes": ["By Löwdin's projections, S1's p orbital along the axis of Vzz holds 1.62 electrons, and the two across it 1.42 each on average; S2's p orbital along the axis of Vzz holds 1.45 electrons, and the two across it 1.50 each on average. These counts move charge from anions to cations, so they compare only between sites with like neighbours, and to about 0.03 electron. In our tests an imbalance of under 0.2 electron followed the gradient poorly.", "Where the asymmetry is near 1, Vzz's sign and axis say little.", "The remaining notes are on the crystal's structure and ground state.", "The crystal's relaxation began in space group Fddd with 16 atoms in the primitive cell, and didn't keep that symmetry.", "Calculated moments can open a gap as narrow as this crystal's in one that is really a metal, as r²SCAN's do in TaSe₂, though a real gap may also be wider."]}, "run_times": {"this_property": ["r²SCAN+rVV10 single point with electric field gradients (32 atoms, 120 k-points, spin-polarised): 6.0 min on 16 vCPUs (Intel Xeon).", "r²SCAN+rVV10 single point (32 atoms, 120 k-points, spin-polarised): 6.2 min on 16 vCPUs (Intel Xeon).", "Together these used 3.3 vCPU-hours."]}}